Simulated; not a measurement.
{"material": "amorphous Ga₀.₇Y₀.₃O₁.₅ on GaAs", "family": "amorphous insulators on silicon, germanium and other cubic channels", "design": {"channel": "GaAs", "host": "Ga", "guest": "Y", "share": 0.3, "nitrogen": 0}, "what": "one cell of amorphous Ga₀.₇Y₀.₃O₁.₅", "formula": "Ga32Y14O69", "method": "Quenched from the melt with the learned potential PET-MAD, which also gave the vibrations, and relaxed with its cell in r²SCAN (our DFT code). The gap with vibrations is from one snapshot, so its difference from the gap at rest is noisy. A gap is at Γ. It passes over one filled level for every 20 anions, and up to as many empty ones that are spread over fewer than ten atoms. The optical permittivity is from r²SCAN in VASP.", "check_against_measurements": {"summary": "This method failed its check, against internal photoemission from one group on 12 channels and photoemission from seven groups on silicon. Between channels, a change in the insulator's conduction edge over the channel's valence edge was 0.68 eV off (root mean square), where 0.5 was allowed and predicting no change gives 0.70. A change of insulator was 0.69 eV off for electrons, against 0.64, and 0.87 for holes, against 0.92. Without silica, both were about twice as far off as predicting no change. Against internal photoemission, the conduction edges of insulators other than silica lay 0.5 eV too low on silicon, on average, and 0.5 eV too high on germanium. Barriers for holes were 0.7 eV too high on average, and Al₂O₃'s and HfO₂'s on silicon 0.9 to 2.3 eV too high. Nine of the alloy channels weren't compared, SiGe among them. The channel's gap, which the barrier for electrons subtracts, is unchecked, as are the density, the permittivity and the bonds.", "properties": {}}, "caveats": ["By our own rule, a cell is partly crystallised if its cations' strongest Bragg peak is over half a perfect crystal's. Glassy ones have 0.15 to 0.4 of it, and some lie between.", "The hybrid's gaps of these glasses can miss those of real films by about 2 eV either way. Silica's is 9.9 eV against a measured 8.9 (Afanas'ev and Stesmans, 2000)."], "quench_ps": 14.1, "partly_crystallised": false, "density_g_cm3": 5.015, "optical_permittivity_zz": 3.501, "gap_ev": {"r2scan": 3.378, "hse06": 4.477, "dielectric_dependent_pbe0": 5.561, "dielectric_dependent_pbe0_with_vibrations": 5.283}, "cations": {"Ga": {"anions_around": 4.25, "median_bond_angstrom": 1.864}, "Y": {"anions_around": 6.714, "median_bond_angstrom": 2.328}}, "largest_force_left_ev_angstrom": 0.012, "structure_from_learned_potential": {"lattice_angstrom": [[11.538, 0.0, 0.0], [0.0, 11.538, 0.0], [0.0, 0.0, 11.538]], "sites_fractional": [["Y", 0.0598, 0.6656, 0.5154], ["Ga", 0.6842, 0.8745, 0.5941], ["Ga", 0.6041, 0.2405, 0.3557], ["Ga", 0.8679, 0.6137, 0.2813], ["Ga", 0.2664, 0.8614, 0.6498], ["O", 0.3157, 0.4037, 0.1891], ["O", 0.8607, 0.474, 0.3529], ["O", 0.8318, 0.7394, 0.819], ["Ga", 0.0897, 0.767, 0.8112], ["Y", 0.3436, 0.9041, 0.0031], ["O", 0.7008, 0.7143, 0.6002], ["O", 0.2237, 0.2278, 0.4472], ["Ga", 0.2181, 0.1127, 0.8919], ["O", 0.7491, 0.5132, 0.7551], ["O", 0.0341, 0.9046, 0.7572], ["O", 0.8099, 0.8233, 0.033], ["O", 0.9783, 0.1959, 0.2929], ["O", 0.9815, 0.3077, 0.4914], ["O", 0.5055, 0.2313, 0.4889], ["Ga", 0.356, 0.6726, 0.8462], ["O", 0.9828, 0.718, 0.3351], ["Ga", 0.7834, 0.1003, 0.7083], ["Ga", 0.9652, 0.8893, 0.3677], ["Ga", 0.4945, 0.6203, 0.0392], ["O", 0.6101, 0.9033, 0.7299], ["O", 0.4763, 0.133, 0.7145], ["Y", 0.5906, 0.0647, 0.0884], ["O", 0.3272, 0.0061, 0.8394], ["O", 0.4319, 0.7419, 0.3987], ["Ga", 0.7106, 0.7633, 0.152], ["O", 0.947, 0.1129, 0.6437], ["Ga", 0.0769, 0.0441, 0.1413], ["Ga", 0.8703, 0.2383, 0.0776], ["O", 0.5454, 0.213, 0.968], ["O", 0.1651, 0.3003, 0.6608], ["O", 0.899, 0.5784, 0.5706], ["O", 0.5927, 0.0945, 0.293], ["Y", 0.9563, 0.9809, 0.9129], ["O", 0.7464, 0.2689, 0.4177], ["Y", 0.1287, 0.4728, 0.7542], ["O", 0.7319, 0.2452, 0.6599], ["Ga", 0.6695, 0.9594, 0.3262], ["O", 0.9304, 0.543, 0.9205], ["Ga", 0.3565, 0.7141, 0.2625], ["Ga", 0.8945, 0.6952, 0.9716], ["O", 0.1975, 0.0012, 0.6144], ["O", 0.3095, 0.2462, 0.9015], ["O", 0.5048, 0.3525, 0.7393], ["O", 0.4624, 0.6086, 0.2009], ["Ga", 0.1407, 0.3569, 0.5033], ["Ga", 0.1149, 0.1486, 0.3653], ["O", 0.5266, 0.9414, 0.9374], ["O", 0.2981, 0.5279, 0.8291], ["O", 0.2558, 0.7884, 0.7966], ["O", 0.0333, 0.9095, 0.217], ["O", 0.8248, 0.9672, 0.3487], ["Ga", 0.0347, 0.2273, 0.7169], ["Y", 0.3462, 0.1254, 0.5558], ["O", 0.412, 0.9236, 0.619], ["O", 0.1049, 0.4192, 0.3457], ["O", 0.6314, 0.4552, 0.5544], ["O", 0.1931, 0.508, 0.5517], ["O", 0.9481, 0.3663, 0.7299], ["O", 0.2389, 0.7422, 0.5458], ["O", 0.4196, 0.5114, 0.4131], ["Y", 0.5874, 0.6218, 0.4556], ["O", 0.3662, 0.0029, 0.4014], ["O", 0.7241, 0.6823, 0.2905], ["Ga", 0.8227, 0.6483, 0.689], ["Ga", 0.5868, 0.2977, 0.6084], ["Ga", 0.443, 0.4552, 0.2681], ["O", 0.7989, 0.3325, 0.9565], ["O", 0.4087, 0.0347, 0.1249], ["O", 0.3593, 0.7072, 0.0067], ["O", 0.9569, 0.1076, 0.0595], ["O", 0.1116, 0.3965, 0.9302], ["O", 0.5161, 0.6803, 0.8431], ["Ga", 0.9595, 0.3557, 0.3087], ["Ga", 0.323, 0.0001, 0.2498], ["Ga", 0.4451, 0.8819, 0.4675], ["Y", 0.0931, 0.7351, 0.1672], ["O", 0.6047, 0.8805, 0.4523], ["O", 0.146, 0.5451, 0.1032], ["O", 0.9255, 0.628, 0.1285], ["Y", 0.662, 0.8112, 0.8875], ["O", 0.9846, 0.8415, 0.5266], ["O", 0.7266, 0.2015, 0.1311], ["O", 0.2869, 0.8444, 0.1972], ["O", 0.9487, 0.367, 0.1403], ["O", 0.2189, 0.6413, 0.3037], ["O", 0.7655, 0.0078, 0.5784], ["O", 0.039, 0.0293, 0.4397], ["Ga", 0.1979, 0.4927, 0.2465], ["Ga", 0.4582, 0.2345, 0.8382], ["Ga", 0.8501, 0.4249, 0.8417], ["Y", 0.5564, 0.5312, 0.73], ["O", 0.1678, 0.0043, 0.0101], ["O", 0.6287, 0.8937, 0.1861], ["O", 0.063, 0.6467, 0.7179], ["O", 0.7928, 0.0362, 0.8493], ["O", 0.4568, 0.628, 0.6052], ["O", 0.5628, 0.3552, 0.2455], ["O", 0.0711, 0.1368, 0.8415], ["Ga", 0.3268, 0.6025, 0.5164], ["Ga", 0.0384, 0.9727, 0.6065], ["O", 0.6423, 0.6748, 0.0374], ["O", 0.1941, 0.0953, 0.2374], ["Ga", 0.4794, 0.9842, 0.775], ["Y", 0.2899, 0.4173, 0.9923], ["Ga", 0.0162, 0.4724, 0.0389], ["Y", 0.8659, 0.1302, 0.4527], ["Y", 0.6316, 0.3502, 0.0553], ["Y", 0.8242, 0.4043, 0.5505], ["O", 0.0426, 0.7731, 0.9657], ["O", 0.4871, 0.4673, 0.9948]]}, "structure_after_r2scan": {"lattice_angstrom": [[11.579, -0.024, 0.153], [-0.024, 11.333, 0.258], [0.153, 0.258, 11.563]], "sites_fractional": [["Y", 0.0654, 0.6609, 0.5179], ["Ga", 0.6708, 0.8682, 0.5933], ["Ga", 0.6074, 0.2407, 0.3585], ["Ga", 0.8689, 0.6184, 0.2901], ["Ga", 0.2668, 0.8647, 0.6488], ["O", 0.3176, 0.4037, 0.1998], ["O", 0.8596, 0.4724, 0.3601], ["O", 0.8308, 0.736, 0.8198], ["Ga", 0.0943, 0.7523, 0.8118], ["Y", 0.3423, 0.9116, 0.0028], ["O", 0.6958, 0.7067, 0.6078], ["O", 0.2246, 0.23, 0.433], ["Ga", 0.2129, 0.1178, 0.8784], ["O", 0.7569, 0.5062, 0.7538], ["O", 0.0356, 0.8921, 0.7573], ["O", 0.8184, 0.8305, 0.0297], ["O", 0.9738, 0.201, 0.3013], ["O", 0.99, 0.2905, 0.522], ["O", 0.5058, 0.2367, 0.4913], ["Ga", 0.3595, 0.6736, 0.8512], ["O", 0.9861, 0.7161, 0.3399], ["Ga", 0.7738, 0.0908, 0.7085], ["Ga", 0.9652, 0.8859, 0.37], ["Ga", 0.4984, 0.6286, 0.035], ["O", 0.5969, 0.8954, 0.7291], ["O", 0.4825, 0.1436, 0.715], ["Y", 0.5857, 0.0693, 0.09], ["O", 0.3235, 0.0085, 0.8305], ["O", 0.422, 0.7453, 0.3965], ["Ga", 0.7172, 0.7661, 0.151], ["O", 0.9366, 0.0947, 0.6477], ["Ga", 0.0756, 0.0443, 0.1341], ["Ga", 0.8655, 0.2341, 0.0747], ["O", 0.5454, 0.2239, 0.9697], ["O", 0.1817, 0.2841, 0.6534], ["O", 0.9009, 0.5808, 0.5698], ["O", 0.5892, 0.0929, 0.3004], ["Y", 0.9576, 0.9776, 0.9067], ["O", 0.7498, 0.2673, 0.418], ["Y", 0.1498, 0.4551, 0.7543], ["O", 0.7305, 0.2429, 0.6632], ["Ga", 0.6716, 0.9577, 0.3258], ["O", 0.9262, 0.5395, 0.9308], ["Ga", 0.3547, 0.718, 0.259], ["Ga", 0.8941, 0.6939, 0.9743], ["O", 0.1924, 0.0035, 0.6113], ["O", 0.3096, 0.2482, 0.8983], ["O", 0.5083, 0.3649, 0.7399], ["O", 0.4643, 0.6164, 0.1996], ["Ga", 0.1444, 0.3546, 0.4997], ["Ga", 0.1133, 0.1498, 0.3611], ["O", 0.5245, 0.9509, 0.9369], ["O", 0.3036, 0.5261, 0.8383], ["O", 0.2576, 0.7852, 0.7946], ["O", 0.031, 0.9089, 0.2161], ["O", 0.8244, 0.9635, 0.3538], ["Ga", 0.0306, 0.223, 0.69], ["Y", 0.3392, 0.135, 0.556], ["O", 0.4098, 0.9347, 0.6115], ["O", 0.0926, 0.4201, 0.3485], ["O", 0.6375, 0.4586, 0.5519], ["O", 0.1995, 0.505, 0.5468], ["O", 0.9628, 0.3678, 0.733], ["O", 0.2388, 0.746, 0.5476], ["O", 0.426, 0.5129, 0.4151], ["Y", 0.5883, 0.6267, 0.4505], ["O", 0.3568, 0.0105, 0.397], ["O", 0.7244, 0.6852, 0.295], ["Ga", 0.8268, 0.6494, 0.6896], ["Ga", 0.5849, 0.2982, 0.6118], ["Ga", 0.4464, 0.4591, 0.27], ["O", 0.7997, 0.3235, 0.9509], ["O", 0.4046, 0.0432, 0.1222], ["O", 0.3575, 0.7126, 0.0091], ["O", 0.9541, 0.1056, 0.0543], ["O", 0.1189, 0.3898, 0.9368], ["O", 0.5198, 0.6792, 0.8532], ["Ga", 0.9507, 0.3595, 0.2983], ["Ga", 0.3152, 0.0072, 0.2473], ["Ga", 0.4389, 0.8879, 0.4613], ["Y", 0.0925, 0.7352, 0.1648], ["O", 0.5991, 0.868, 0.4497], ["O", 0.1436, 0.5418, 0.1066], ["O", 0.921, 0.6354, 0.1359], ["Y", 0.671, 0.8281, 0.8899], ["O", 0.9788, 0.8339, 0.5313], ["O", 0.7219, 0.2009, 0.1341], ["O", 0.2823, 0.8505, 0.1953], ["O", 0.9387, 0.3664, 0.1367], ["O", 0.2177, 0.6404, 0.3023], ["O", 0.7464, 0.0079, 0.5774], ["O", 0.0386, 0.0249, 0.4378], ["Ga", 0.1968, 0.491, 0.2506], ["Ga", 0.4611, 0.2414, 0.8394], ["Ga", 0.8615, 0.4232, 0.8412], ["Y", 0.5681, 0.5448, 0.726], ["O", 0.1654, 0.0064, 0.0037], ["O", 0.6352, 0.8973, 0.1853], ["O", 0.0708, 0.6293, 0.723], ["O", 0.7829, 0.0134, 0.8479], ["O", 0.4575, 0.6337, 0.6041], ["O", 0.5674, 0.3597, 0.2459], ["O", 0.0678, 0.1355, 0.8261], ["Ga", 0.3322, 0.6091, 0.5131], ["Ga", 0.0363, 0.9633, 0.6062], ["O", 0.6482, 0.6812, 0.0395], ["O", 0.1866, 0.1034, 0.2276], ["Ga", 0.4769, 0.9893, 0.7726], ["Y", 0.2961, 0.4117, 0.0018], ["Ga", 0.0227, 0.4677, 0.0365], ["Y", 0.8633, 0.1242, 0.4575], ["Y", 0.6352, 0.3582, 0.055], ["Y", 0.826, 0.4039, 0.5558], ["O", 0.0452, 0.7663, 0.9655], ["O", 0.4865, 0.4704, 0.0061]]}, "run_times": ["r²SCAN and HSE06 on the channel's crystal in our DFT code (8 atoms): 46 s on 16 vCPUs (Intel Xeon).", "melt, quench and vibrations of the glass with PET-MAD, 6 runs (115 atoms): 2,493 to 2,581 s each on 4 vCPUs (AMD EPYC).", "r²SCAN relaxation of the glass in our DFT code, 6 runs (115 atoms): 159 to 598 s each on 16 vCPUs (AMD EPYC, Intel Xeon).", "levels of the glass in our DFT code, once with HSE06 and twice with dielectric-dependent PBE0, 6 runs (115 atoms): 374 to 650 s each on 16 vCPUs (AMD EPYC).", "melt and quench of the insulator on the channel with PET-MAD, 10 runs (250 atoms): 630 to 1,805 s each on 16 vCPUs (AMD EPYC, Intel Xeon).", "r²SCAN relaxation of the stack in our DFT code, 10 runs (250 atoms): 332 to 752 s each on 16 vCPUs (AMD EPYC, Intel Xeon)."]}